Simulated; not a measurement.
{"material": "amorphous Hf₄₀Sc₃₆Zr₂₄ oxide", "family": "amorphous high-κ oxides", "design": {"base": "Zr", "second": "Hf", "second_percent": 40, "third": "Sc", "third_percent": 36, "fourth": null, "fourth_percent": 0, "nitrogen": 0}, "nominal_atomic_percent": {"Hf": 14.18, "O": 64.54, "Sc": 12.77, "Zr": 8.51}, "method": "One cell of this glass, which learned potentials quenched from the melt and DFT then relaxed. One cell's values scatter about the glass's. Springs kept the hot anions from pairing. So fast a quench leaves more disorder than a real glass has, and the composition may really crystallise or unmix. VASP then calculated the cells in r²SCAN+rVV10 at one k-point, without spin. A cell counts as relaxed if no force is over 0.15 eV/Å. A learned potential proposes how the ions follow a strain or a field, and directions in which it slides are pinned. That can leave one cell's modulus a fifth too high. The moduli are Voigt's averages, an upper bound. Neighbours are counted within 1.32 times the cation's usual distance to its three nearest anions, and their means are over the cations. The mean bond length averages each kind of bond's median. The formation energy is from the elements' crystals and molecules, whose runs had their own cutoff and k-meshes, with no correction. The electrons' responses are plain r²SCAN's. The spectrum is of independent electrons on a finer mesh, with the empty bands raised by HSE06's shift. Tauc's line is fitted where α is 30,000 to 200,000 per cm, and no gap is given where it ends well below the cells' lowest transitions. The index is at 633 nm, from ε∞ in a finite field, with that spectrum's dispersion.", "check_against_measurements": {"summary": "Against measurements on dense films and bulk glasses of oxides and oxynitrides, this method's mean error, and its root-mean-square error in a change, were: density 1% low and 5% (45 cases); Young's modulus 18% low and 21% (29 cases); index 1% high and 3% (34 cases); dielectric constant κ 3% low and 37% (76 cases); Tauc gap 13% low and 23% (31 cases, and 1 with no value). Over amorphous materials of all sorts, they were 1% high and 2% for 50 bond lengths, and 1% high and 13% for 53 coordination numbers. No formation energy or thermal conductivity was compared.", "properties": {"density": {"bar": "met", "least_change_taken_as_resolved": "12%"}, "Young's modulus": {"bar": "missed, with an error in a change of 21% (23% among films), against a bar of 11% and 64% for predicting no change", "least_change_taken_as_resolved": "26%"}, "refractive index": {"bar": "missed, with an error in a change of 4.1% among films, against a bar of 3.5% and 19% for predicting no change", "least_change_taken_as_resolved": "7%"}, "dielectric constant κ": {"bar": "missed, with an error in a change of 37% (45% among films), against a bar of 15% and 90% for predicting no change", "least_change_taken_as_resolved": "57%"}, "Tauc gap": {"bar": "missed, with an error in a change of 23%, against a bar of 9% and 39% for predicting no change", "least_change_taken_as_resolved": "26%"}, "mean bond length": {"bar": "missed, with an error in a change of 2.7% among films, against a bar of 2% and 22% for predicting no change", "least_change_taken_as_resolved": "4%"}, "mean coordination number": {"bar": "missed, with an error in a change of 13% (15% among films), against a bar of 10% and 69% for predicting no change", "least_change_taken_as_resolved": "17%"}}}, "atoms_in_the_cell": {"Hf": 14, "O": 65, "Sc": 14, "Zr": 8}, "density_g_per_cm3": 6.447, "youngs_modulus_gpa": 130.876, "mean_coordination": 6.361, "mean_bond_length_angstrom": 2.12, "formation_energy_ev_per_atom": -3.732, "bulk_modulus_gpa": 114.639, "shear_modulus_gpa": 49.963, "failures": [], "structure_from_the_learned_potential": {"cubic_cell_side_angstrom": 10.824, "positions_angstrom": {"Hf": [[3.678, 5.694, 9.914], [0.823, 10.752, 9.668], [4.494, 5.042, 3.485], [4.41, 6.839, 6.185], [7.511, 0.493, 1.77], [4.63, 2.839, 0.989], [9.356, 6.832, 5.671], [3.008, 9.737, 4.915], [6.348, 9.694, 6.28], [7.9, 3.553, 2.643], [6.363, 10.495, 9.775], [1.072, 3.413, 9.299], [0.731, 1.156, 6.204], [6.805, 5.857, 0.664]], "O": [[10.375, 8.729, 1.711], [1.801, 9.829, 0.53], [7.545, 8.911, 8.966], [5.715, 5.557, 7.278], [5.68, 6.167, 4.747], [6.277, 4.917, 2.442], [4.812, 8.84, 5.186], [5.324, 8.149, 7.516], [3.939, 4.711, 1.227], [10.353, 7.869, 7.13], [9.734, 7.964, 4.07], [6.222, 2.164, 2.256], [8.76, 10.775, 3.229], [1.698, 8.388, 8.973], [4.479, 3.103, 7.765], [0.341, 5.816, 5.682], [7.418, 1.402, 9.233], [10.578, 0.448, 7.981], [3.949, 1.543, 5.8], [5.137, 3.72, 5.131], [3.284, 6.463, 8.106], [3.859, 0.277, 3.52], [10.154, 10.431, 5.499], [10.211, 6.813, 0.272], [7.693, 7.473, 1.43], [8.2, 5.807, 7.004], [6.52, 0.183, 4.709], [1.466, 0.288, 4.525], [7.823, 8.304, 6.397], [3.102, 1.574, 1.148], [5.362, 10.728, 7.76], [5.696, 10.803, 0.926], [8.044, 10.257, 0.229], [3.144, 5.35, 5.333], [1.577, 2.791, 5.052], [9.786, 3.377, 8.996], [8.542, 2.111, 1.248], [9.884, 2.257, 6.04], [8.591, 4.896, 1.201], [1.681, 8.748, 3.709], [4.654, 9.314, 9.943], [0.522, 0.765, 2.294], [0.401, 4.171, 0.331], [0.658, 5.365, 8.778], [6.094, 3.924, 10.61], [1.326, 3.376, 2.581], [0.375, 5.796, 2.974], [2.34, 6.604, 0.233], [5.505, 6.518, 10.046], [2.77, 0.085, 9.282], [8.038, 6.306, 9.782], [2.591, 10.421, 6.832], [10.298, 9.247, 9.771], [9.712, 3.0, 3.268], [4.883, 1.526, 9.85], [7.988, 0.184, 6.856], [2.967, 3.837, 9.862], [8.555, 5.242, 4.406], [7.334, 2.73, 4.521], [3.96, 3.005, 3.11], [1.854, 2.323, 7.643], [0.556, 1.692, 10.41], [2.54, 7.833, 6.024], [3.004, 6.253, 2.974], [7.366, 3.213, 7.278]], "Sc": [[10.602, 2.434, 1.413], [1.675, 6.811, 4.334], [8.909, 1.992, 7.91], [9.527, 6.889, 2.322], [3.279, 3.5, 6.109], [8.514, 0.955, 5.024], [8.704, 8.398, 10.68], [1.802, 5.087, 1.631], [3.686, 10.621, 0.367], [3.507, 8.986, 8.35], [9.705, 5.121, 10.106], [9.386, 9.59, 7.41], [1.235, 6.838, 7.547], [0.106, 4.088, 4.296]], "Zr": [[6.147, 2.939, 8.884], [5.319, 1.784, 4.296], [0.962, 8.068, 0.097], [2.242, 1.616, 3.12], [3.749, 1.187, 7.874], [6.987, 4.589, 5.757], [6.943, 6.968, 8.178], [10.705, 9.868, 3.425]]}}, "structure_relaxed_by_dft": {"cubic_cell_side_angstrom": 10.805, "positions_angstrom": {"Hf": [[3.673, 5.682, 9.892], [0.825, 10.733, 9.662], [4.473, 5.043, 3.471], [4.397, 6.842, 6.159], [7.473, 0.465, 1.795], [4.591, 2.86, 0.965], [9.325, 6.817, 5.678], [3.009, 9.73, 4.898], [6.35, 9.683, 6.271], [7.868, 3.53, 2.625], [6.355, 10.484, 9.765], [1.091, 3.4, 9.305], [0.747, 1.143, 6.199], [6.791, 5.842, 0.665]], "O": [[10.341, 8.704, 1.698], [1.788, 9.809, 0.541], [7.526, 8.897, 8.944], [5.687, 5.547, 7.249], [5.666, 6.167, 4.724], [6.263, 4.894, 2.436], [4.805, 8.826, 5.178], [5.32, 8.148, 7.492], [3.946, 4.752, 1.234], [10.335, 7.847, 7.137], [9.795, 7.938, 4.079], [6.187, 2.143, 2.234], [8.763, 10.753, 3.233], [1.68, 8.395, 8.95], [4.465, 3.111, 7.755], [0.333, 5.794, 5.686], [7.417, 1.399, 9.218], [10.565, 0.456, 7.972], [3.95, 1.529, 5.788], [5.119, 3.717, 5.107], [3.291, 6.487, 8.093], [3.864, 0.277, 3.501], [10.151, 10.41, 5.502], [10.19, 6.791, 0.269], [7.675, 7.457, 1.436], [8.178, 5.789, 7.016], [6.517, 0.174, 4.683], [1.472, 0.286, 4.513], [7.821, 8.286, 6.366], [3.091, 1.562, 1.134], [5.363, 10.719, 7.75], [5.678, 10.759, 0.927], [8.029, 10.239, 0.241], [3.131, 5.349, 5.324], [1.59, 2.776, 5.05], [9.795, 3.379, 8.964], [8.517, 2.078, 1.261], [9.879, 2.25, 6.016], [8.568, 4.871, 1.182], [1.708, 8.747, 3.671], [4.642, 9.293, 9.916], [0.519, 0.768, 2.287], [0.394, 4.167, 0.338], [0.709, 5.344, 8.769], [6.073, 3.926, 10.594], [1.326, 3.373, 2.578], [0.362, 5.771, 2.963], [2.327, 6.587, 0.212], [5.498, 6.505, 10.014], [2.77, 0.093, 9.279], [8.023, 6.292, 9.775], [2.578, 10.416, 6.823], [10.266, 9.237, 9.744], [9.69, 3.016, 3.263], [4.888, 1.519, 9.832], [7.977, 0.18, 6.848], [2.997, 3.795, 9.909], [8.522, 5.262, 4.405], [7.324, 2.721, 4.504], [3.95, 3.012, 3.083], [1.859, 2.33, 7.639], [0.548, 1.695, 10.399], [2.523, 7.839, 6.005], [2.966, 6.251, 2.98], [7.354, 3.196, 7.256]], "Sc": [[10.574, 2.432, 1.416], [1.625, 6.825, 4.317], [8.904, 1.99, 7.897], [9.502, 6.871, 2.331], [3.273, 3.499, 6.098], [8.514, 0.955, 5.017], [8.684, 8.382, 10.669], [1.787, 5.086, 1.626], [3.68, 10.578, 0.385], [3.494, 8.97, 8.327], [9.685, 5.102, 10.086], [9.384, 9.569, 7.419], [1.234, 6.819, 7.522], [0.118, 4.067, 4.312]], "Zr": [[6.14, 2.937, 8.867], [5.312, 1.78, 4.27], [0.947, 8.054, 0.081], [2.242, 1.615, 3.101], [3.747, 1.188, 7.868], [6.967, 4.584, 5.748], [6.911, 6.952, 8.18], [10.697, 9.851, 3.418]]}}, "run_times": ["melt and quench on the learned potential PET-MAD-S 1.6 (with VASP's single points, to correct its pressure), 6 runs (96 to 101 atoms): 6,217 to 8,061 s each on 4 vCPUs (AMD EPYC, Intel Xeon).", "r²SCAN+rVV10 relaxation in VASP, 6 runs (96 to 101 atoms): 359 to 2,119 s each on 16 vCPUs (AMD EPYC, Intel Xeon).", "r²SCAN response to a field in VASP, 4 runs (96 to 101 atoms): 1,337 to 3,682 s each on 16 vCPUs (AMD EPYC, Intel Xeon).", "r²SCAN+rVV10 force constants in VASP, 4 runs (96 to 101 atoms): 805 to 1,584 s each on 16 vCPUs (AMD EPYC, Intel Xeon).", "r²SCAN+rVV10 elastic constants in VASP, 6 runs (96 to 101 atoms): 1,259 to 3,743 s each on 16 vCPUs (AMD EPYC, Intel Xeon).", "HSE06 levels in VASP, 4 runs (96 to 101 atoms): 298 to 375 s each on 16 vCPUs (AMD EPYC, Intel Xeon).", "r²SCAN optical spectrum in VASP, 4 runs (96 to 101 atoms): 698 to 1,335 s each on 16 vCPUs (AMD EPYC, Intel Xeon)."]}